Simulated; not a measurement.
{"formula": "La12Co5Pt", "space_group": "C2/m", "property": "a calculation that gave no result", "of": {"calculation": "the spins' linear response", "settings": {"transition": "Curie", "functional": "r2SCAN"}}, "method": {"name": "the spins' linear response, for the crystal as relaxed in r²SCAN+rVV10", "program": "dft"}, "notes": ["The remaining notes are on the crystal's structure and ground state.", "r²SCAN puts the magnetic metals Cr, Fe and Co too low in energy beside many of their compounds, so one that has been made can seem unstable, most of all where that element is among its competing phases."], "caution": "The crystal's structure or ground state is in some doubt; see the notes after the results.", "structure": {"cell": {"a": 7.102, "b": 12.348, "c": 12.739, "beta": 100.25}, "sites": [["La", "4i", 0.1837, 0, 0.6174], ["La", "4i", 0.373, 0, 0.1189], ["La", "8j", 0.1335, 0.1653, 0.8887], ["La", "8j", 0.2112, 0.3235, 0.6178], ["Co", "2a", 0, 0, 0], ["Co", "4g", 0, 0.3346, 0], ["Co", "4h", 0, 0.1664, 0.5], ["Pt", "2d", 0, 0.5, 0.5]], "relaxed_in": "r²SCAN+rVV10", "starting_structure": "a calculated one from the Alexandria database"}, "ground_state": {"method": "r²SCAN+rVV10", "program": "dft", "energy_above_hull_meV_per_atom": 125, "magnetic_order": "ferromagnetic"}, "notes_on_the_results": {"notes": ["The calculation in r²SCAN gave no ordering temperature. The response couldn't be completed, as happens where a moment dies on the finer mesh or the state is unstable, so there are no values.", "The remaining notes are on the crystal's structure and ground state.", "DFT often gives a metal weak moments that the real one lacks, so this one's may not be real."]}, "run_times": {"this_calculation": ["r²SCAN single point (18 atoms, 32 k-points, spin-polarised, light settings): 24 s on 16 vCPUs (Intel Xeon).", "r²SCAN single point with exchange couplings, stopped by an error (18 atoms, 196 k-points, spin-polarised): 5.6 min on 32 vCPUs (Intel Xeon).", "Together these used 3.1 vCPU-hours."]}}